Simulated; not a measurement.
{"formula": "CsK3Cd2Sn2", "space_group": "Pm", "property": "effective masses", "method": {"name": "r²SCAN without spin–orbit coupling or phonons, as the bare bands' conductivity masses, averaged over each edge's carriers at 300 K", "program": "Our DFT code and BoltzTraP2 26.3.1", "known_error": "In our tests against HSE06 with spin–orbit coupling, r²SCAN's mean masses were 8% off for the electrons of 12 semiconductors and 13% off for the holes of nine, which were mostly too light."}, "notes": ["A carrier's mass is the harmonic mean over directions.", "The distance to the next band is the least at one k-point, among the states within 0.1 eV of the edge.", "Coordinates of k are in the reciprocal axes of the conventional cell."], "caution": "The crystal's structure or ground state is in some doubt; see the notes after the results.", "values": {"electron_mass_mₑ": 0.57, "electron_masses_by_direction_mₑ": {"along b": 0.31, "at 14° from [10−1]": 0.65, "at 17° from [101]": 1.9}, "electron_density_of_states_mass_mₑ": 0.87, "effective_density_of_conduction_states_at_300_K_per_cm3": 2e+19, "conduction_bottom_at": "Γ", "distance_to_the_next_conduction_band_eV": 0.69, "hole_mass_mₑ": 1.4, "hole_masses_by_direction_mₑ": {"at 20° from c": 0.69, "along b": 1.8, "at 20° from the normal to the bc plane": 5.0}, "hole_density_of_states_mass_mₑ": 2.1, "effective_density_of_valence_states_at_300_K_per_cm3": 7.8e+19, "valence_top_at": "zone-boundary point k = (0.5, 0, −0.5)", "distance_to_the_next_valence_band_eV": 0.4}, "structure": {"cell": {"a": 6.906, "b": 6.578, "c": 7.342, "beta": 104.96}, "sites": [["Cs", "1a", 0, 0, 0], ["K", "1a", 0.347, 0, 0.6666], ["K", "1b", 0.0801, 0.5, 0.3652], ["K", "1b", 0.7288, 0.5, 0.6954], ["Cd", "2c", 0.5458, 0.2509, 0.1824], ["Sn", "1a", 0.7816, 0, 0.4554], ["Sn", "1b", 0.2961, 0.5, 0.9179]], "relaxed_in": "r²SCAN", "starting_structure": "a calculated one from the Open Quantum Materials Database"}, "ground_state": {"method": "r²SCAN", "program": "our DFT code", "energy_above_hull_meV_per_atom": 12, "magnetic_order": "none"}, "repeats": [{"of": "a calculation of effective masses", "report": ["Carrier masses, on the structure that our DFT code relaxed, by BoltzTraP2 on VASP's bands in r²SCAN without spin–orbit coupling, whose gap is 0.30 eV. They are averaged over the carriers in all of a band edge's valleys at 300 K, with one relaxation time. Below, k is in the reciprocal axes of the conventional cell.", "Electrons, whose edge lies at Γ: 0.31 mₑ along b, 0.66 at 14° from [10−1] and 1.91 at 17° from [101], with a harmonic mean of 0.57. Their density-of-states mass, with all bands and valleys, is 0.88 mₑ. At the edge's own wavevector, the next band lies 0.70 eV higher. Among the states within 0.1 eV of the edge, that vertical distance falls to about 0.69 eV.", "Holes, whose edge lies at the zone-boundary point k = (0.5, 0, −0.5): 0.69 mₑ at 20° from c, 1.82 along b and 4.96 at 20° from the normal to the bc plane, with a harmonic mean of 1.36. Their density-of-states mass, with all bands and valleys, is 2.11 mₑ. At the edge's own wavevector, the next band lies 0.55 eV lower. Among the states within 0.1 eV of the edge, that vertical distance falls to about 0.40 eV.", "Each run chooses its own uniform k-mesh, which here has 168 points, so part of any difference from another run may be the mesh's."], "run_times": {"this_calculation": ["BoltzTraP2, band interpolation and Boltzmann transport (8 atoms, 4 bands, 811 irreducible k-points): 26 s on 4 vCPUs (Intel Xeon)."]}}], "notes_on_the_results": {"notes": ["The remaining notes are on the crystal's structure and ground state.", "In r²SCAN, a gap as narrow as this crystal's is often half the real one, or less."]}, "run_times": {"this_property": ["Our DFT code, r²SCAN single point with band energies, 2 runs (8 atoms, 72 k-points): 28 s (bands at 1 k-point) and 32 s (bands at 55 k-points) on 4 vCPUs (Intel Xeon).", "Our DFT code, r²SCAN single point with band energies, 5 runs (8 atoms, 72 k-points): from 15 s to 46 s (both of those: bands at 320 k-points) on 16 vCPUs, summing to 2.1 min.", "BoltzTraP2, band interpolation and Boltzmann transport (8 atoms, 4 bands, 815 irreducible k-points): 24 s on 4 vCPUs (Intel Xeon).", "Together these used 40 vCPU-minutes."]}}